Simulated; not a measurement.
{"formula": "BiB3O6", "space_group": "C2", "property": "the electronic and static permittivities, Born charges and optical vibrations at Γ", "method": {"name": "the dielectric response, starting from the crystal as relaxed in HSE06", "program": "our DFT code", "run_in": "HSE06", "as_run": ["Our DFT code calculated the response to a field and the vibrations at Γ by perturbation theory in HSE06, for the relaxed crystal. The force constants come from a coarser k-mesh than usual, and are corrected by the change that r²SCAN shows between the two."], "by_quantity": ["birefringence: HSE06, of the electrons alone, at long wavelengths; in size", "refractive index: HSE06, of the electrons alone, at long wavelengths"], "in_general": "Perturbation theory gives the electronic permittivity and, except in most magnets, the Born charges. Where it can't take the ground state's functional, another stands in. Harmonic vibrations give the ions' part. Against measurements, r²SCAN's electronic permittivity was typically 5% off (HSE06's 2%), at worst 31% high or 66% low, and the top frequency 3%. Across 120 crystals, r²SCAN's static permittivity was typically 4% off below 20, and 21% above. Our DFT code gives the electrons' response and force constants. A repeat uses VASP. Our own scripts take slopes where runs give only forces or Berry phases, impose symmetry and sum rules, find the modes, and apply Gonze and Lee's formulas."}, "notes": ["Our DFT code calculated the response to a field and the vibrations at Γ by perturbation theory in HSE06, for the relaxed crystal. The force constants come from a coarser k-mesh than usual, and are corrected by the change that r²SCAN shows between the two."], "structure": {"cell": {"a": 6.914, "b": 5.383, "c": 6.598, "beta": 105.3}, "sites": [["Bi", "2a", 0, 0, 0], ["B", "2b", 0, 0.7543, 0.5], ["B", "4c", 0.25, 0.5876, 0.3058], ["O", "4c", 0.094, 0.9179, 0.6821], ["O", "4c", 0.153, 0.598, 0.4558], ["O", "4c", 0.2112, 0.7197, 0.1227]], "relaxed_in": "HSE06", "starting_structure": "a measured one from the Crystallography Open Database"}, "values": {"electronic_permittivity": 3.08, "static_permittivity": 7.9, "refractive_index": 1.756, "birefringence": 0.156, "lowest_optical_vibration_at_Γ_in_cm⁻¹": 124, "highest_vibration_at_Γ_without_the_longitudinal_shift_in_cm⁻¹": 1500, "highest_vibration_at_Γ_with_the_longitudinal_shift_in_cm⁻¹": 1554}, "notes_on_the_results": {"notes": ["Electronic permittivity ε∞, with the ions held: 2.88 along b, and from 2.93 to 3.44 in the plane of a and c, with a mean of 3.08. Well below the gap and above the vibrations, the mean gives a refractive index of 1.756, and the birefringence is 0.156.", "Born charges in e, as means over directions: Bi +4.08 (principal values +3.51, +3.63 and +5.11), B1 +2.82 (principal values +2.59, +2.72 and +3.15), B2 +2.22 (principal values +0.83, +2.76 and +3.06), O1 −2.01 (principal values −2.87, −2.36 and −0.81), O2 −1.73 (principal values −3.02, −1.31 and −0.86), O3 −1.93 (principal values −3.29, −1.81 and −0.67).", "Static permittivity, with the ions free and the cell held: 5.28 along b, and from 6.41 to 12.0 in the plane of a and c, with a mean of 7.89. Of the 4.81 that the ions add to the mean, 1.39 comes from the vibration at 168 cm⁻¹ (kinetic energy 55% O, 33% Bi and 11% B) and 1.29 from that at 136 cm⁻¹ (47% O, 36% Bi and 18% B). The lowest vibration that adds 0.1 or more is at 124 cm⁻¹ (91% O), and adds 0.16. The polar vibrations' mean frequency, weighted by what each adds and taken over inverse squares, is 184 cm⁻¹.", "Optical vibrations at Γ, without the longitudinal shift, run from 124 to 1500 cm⁻¹, and number 27. The lowest one's kinetic energy is 91% O, and the highest one's 68% B and 32% O. With the field that a long polar wave brings, the highest frequency in any direction is 1554 cm⁻¹."]}, "run_times": {"this_calculation": ["Our DFT code, HSE06 DFPT Γ-point phonons with their ground state (10 atoms, 48 k-points): 8.6 min on 16 vCPUs (AMD EPYC).", "Our DFT code, r²SCAN DFPT Γ-point phonons with their ground state, 2 runs (10 atoms): 61 s (96 k-points) and 1.8 min (48 k-points) on 16 vCPUs.", "Our DFT code, HSE06 single point (10 atoms, 30 k-points): 16 s on 16 vCPUs (AMD EPYC).", "Our DFT code, HSE06 DFPT permittivity and Born charges with their ground state, 2 runs (10 atoms): 2.4 min (30 k-points) and 2.9 min (108 k-points) on 16 vCPUs (AMD EPYC).", "Together these used 4.5 vCPU-hours."]}}